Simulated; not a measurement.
{"formula": "YAlC", "space_group": "Cmcm", "property": "Seebeck coefficient against doping and temperature", "of": {"carriers": "electrons"}, "method": {"name": "Boltzmann equation at a constant relaxation time, on r²SCAN's bands with spin–orbit coupling and without rVV10", "program": "The DFT code and BoltzTraP2 26.3.1", "known_error": "In our tests on six undoped semimetals at 300 K, it had the wrong sign in four, and missed the measured coefficients by 9 to 177 μV/K. In later tests with the DFT code on ScAs and WSi₂, whose bands overlap by over 1 eV, it had the right signs, and missed their small coefficients by up to 7 μV/K. Our only test on a doped crystal whose bands overlap by over 0.1 eV in r²SCAN was Cu₃SbSe₄, which is really a semiconductor, and there it missed measured coefficients by up to 340 μV/K."}, "notes": ["Each mass is that of one parabolic band with as many electrons and the same conductivity or Seebeck coefficient. Those are of the electrons alone, and count the undoped crystal's own among them.", "The values without an axis are for grains of all orientations side by side.", "While one sign of carrier conducts, the coefficient depends on how the relaxation time changes with energy, and not on its length. The second set of values has scattering in proportion to the density of states, which in doped crystals missed measurements by more, nearly always falling short, and sometimes had the wrong sign. Among undoped semimetals it had the measured sign in CoSi, NbP, NbAs, TaAs and ScAs, but on r²SCAN's bands not in Fe₂VAl.", "Doping only moves the Fermi level in the static crystal's bands, which is crude at 10²¹ per cm³. Phonon drag and polarons are left out, and whether the crystal can be so doped or so heated isn't calculated."], "caution": "Some of these results are doubtful; see the notes after them.", "values": {"net_doping_per_cm3": [1e+18, 1e+19, 1e+20, 1e+21], "seebeck_coefficient_microvolt_per_K": {"300 K": [-9, -9, -8, -5], "600 K": [-15, -15, -15, -11], "900 K": [-17, -17, -18, -18]}, "seebeck_coefficient_with_scattering_by_density_of_states_microvolt_per_K": {"300 K": [-1, -1, -1, 4], "600 K": [3, 3, 3, 7], "900 K": [6, 6, 6, 11]}, "seebeck_coefficient_by_axis_microvolt_per_K": {"a": {"300 K": [-19, -18, -16, -7], "600 K": [-30, -30, -29, -16], "900 K": [-31, -31, -31, -24]}, "b": {"300 K": [-5, -5, -4, 1], "600 K": [-8, -8, -7, -1], "900 K": [-8, -8, -8, -5]}, "c": {"300 K": [-7, -7, -6, -7], "600 K": [-12, -12, -12, -14], "900 K": [-16, -16, -16, -21]}}, "conductivity_over_relaxation_time_1e18_per_ohm_m_s": {"300 K": [160, 160, 160, 170], "600 K": [150, 150, 160, 170], "900 K": [150, 150, 160, 170]}, "conductivity_over_relaxation_time_by_axis_1e18_per_ohm_m_s": {"a": {"300 K": [110, 110, 110, 130], "600 K": [110, 110, 110, 130], "900 K": [100, 100, 110, 130]}, "b": {"300 K": [130, 130, 130, 130], "600 K": [120, 130, 130, 130], "900 K": [120, 120, 120, 130]}, "c": {"300 K": [230, 230, 230, 260], "600 K": [230, 230, 230, 260], "900 K": [230, 230, 230, 260]}}, "undoped_seebeck_coefficient_microvolt_per_K": {"300 K": -9, "600 K": -15, "900 K": -17}, "undoped_seebeck_coefficient_with_scattering_by_density_of_states_microvolt_per_K": {"300 K": -1, "600 K": 3, "900 K": 6}, "undoped_seebeck_coefficient_by_axis_microvolt_per_K": {"a": {"300 K": -19, "600 K": -30, "900 K": -31}, "b": {"300 K": -5, "600 K": -8, "900 K": -8}, "c": {"300 K": -7, "600 K": -12, "900 K": -16}}, "undoped_conductivity_over_relaxation_time_1e18_per_ohm_m_s": {"300 K": 160, "600 K": 150, "900 K": 150}, "undoped_conductivity_over_relaxation_time_by_axis_1e18_per_ohm_m_s": {"a": {"300 K": 110, "600 K": 110, "900 K": 100}, "b": {"300 K": 130, "600 K": 120, "900 K": 120}, "c": {"300 K": 230, "600 K": 230, "900 K": 230}}, "undoped_carriers_of_each_sign_per_cm3": {"300 K": 8.8e+20, "600 K": 9e+20, "900 K": 9.5e+20}, "fermi_level_above_the_conduction_band_bottom_eV": {"300 K": [0.46, 0.46, 0.47, 0.59], "600 K": [0.46, 0.46, 0.47, 0.58], "900 K": [0.45, 0.45, 0.46, 0.57]}, "conductivity_mass_in_electron_masses": {"300 K": [0.25, 0.26, 0.26, 0.34], "600 K": [0.27, 0.27, 0.28, 0.35], "900 K": [0.3, 0.3, 0.3, 0.37]}, "seebeck_mass_in_electron_masses": {"300 K": [0.72, 0.72, 0.69, 0.59], "600 K": [0.73, 0.73, 0.72, 0.64], "900 K": [0.73, 0.73, 0.73, 0.72]}, "highest_power_factor_over_relaxation_time_1e10_W_per_m_K2_s": {"300 K": 1.3, "600 K": 3.5, "900 K": 5.4}, "doping_at_that_power_factor_per_cm3": {"300 K": 1e+17, "600 K": 1e+17, "900 K": 1e+21}, "seebeck_coefficient_at_that_power_factor_microvolt_per_K": {"300 K": -9, "600 K": -15, "900 K": -18}, "overlap_of_these_bands_eV": 1.12}, "structure": {"cell": {"a": 3.401, "b": 11.404, "c": 5.036}, "sites": [["Y", "4c", 0, 0.1723, 0.25], ["Al", "4c", 0, 0.4293, 0.25], ["C", "4c", 0, 0.8277, 0.25]], "relaxed_in": "r²SCAN+rVV10", "starting_structure": "a calculated one from the Materials Cloud three-dimensional crystals database, as copied in the data set Massive Atomic Diversity"}, "ground_state": {"method": "r²SCAN+rVV10", "program": "dft", "energy_above_hull_meV_per_atom": 4, "magnetic_order": "none"}, "notes_on_the_results": {"notes": ["The undoped crystal's own electrons and holes change the coefficient by 10 μV/K or more up to 10²¹ per cm³ at 300 K, up to 10²¹ at 600 K and up to 10²¹ at 900 K, and the second set's often at heavier doping and lower temperature too. Those values hang on the overlap, and on giving electrons and holes the same relaxation time. r²SCAN can close a real gap. HSE06 gives these bands no gap.", "The bands have an overlap of 1.12 eV, against an overlap of 1.08 eV without spin–orbit coupling. A narrow gap or an overlap can change much with the method, and these results with it.", "Within 0.3 eV of their bottom, the conduction bands have minima at Γ (one valley), at the zone-boundary point k = (0.5, 0.5, 0) (2 valleys, 0.27 eV higher) and at a point near k = (0.41, 0, 0.08) (4 valleys, 0.28 eV higher). Here k is in the reciprocal axes of the conventional cell. Valleys with a barrier of under 15 meV between them count as one.", "BoltzTraP2 interpolated the bands from 787 k-points that symmetry leaves distinct, and misses further points in and around the overlap by about 5 meV.", "If the real crystal has a gap, even HSE06 may leave it too narrow or closed, since the structure was relaxed without one, which can move the bonds that set it.", "The undoped values hang on the overlap, and the coefficient above all on the assumption that electrons and holes have the same relaxation time. At 600 and 900 K the two sets disagree even in its sign, so the bands alone don't settle it.", "The highest power factor is sought among the dopings of 10¹⁷ to 10²¹ per cm³ that give the coefficient the carriers' own sign, and leave the Fermi level within 0.5 eV of the overlap. At 300, 600 and 900 K it is still rising at one of those limits. At 300, 600 and 900 K its coefficient is under 100 μV/K in size, so the carriers' own conduction of heat would leave a poor thermoelectric."]}, "run_times": {"this_property": ["r²SCAN single point, 2 runs (6 atoms): 5 s (120 k-points) and 12 s (900 k-points) on 4 vCPUs (AMD EPYC).", "r²SCAN single point with band energies (6 atoms, 480 k-points, bands at 374 k-points): 9 s on 16 vCPUs (AMD EPYC).", "r²SCAN+SOC single point with band energies, 4 runs (6 atoms, 560 k-points): from 11 s (bands at 83 k-points) to 17 s (bands at 254 k-points) on 16 vCPUs (AMD EPYC), summing to 61 s.", "BoltzTraP2, band interpolation and Boltzmann transport (6 atoms, 7 bands, 787 irreducible k-points): 31 s on 4 vCPUs (Intel Xeon).", "BoltzTraP2, band interpolation and search for valleys (6 atoms, 7 bands, 787 irreducible k-points): 25 s on 4 vCPUs (Intel Xeon).", "Together these used 24 vCPU-minutes."]}}